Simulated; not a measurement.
{"material": "amorphous SiO₂/largely crystalline HfO₂ with an oxide layer of 75% Ba and 25% Cs", "family": "dipole layers between amorphous silica and largely crystalline hafnia", "design": {"dopant": "Ba", "codopant": "Cs", "share": 25}, "added_cations_1e14_per_cm2": {"Ba": 5.44, "Cs": 1.81}, "method": "Learned potentials made this structure. NEP89 quenched the two films, and PET-MAD relaxed them, and then, with every mass set to 25 u, melted the middle of the stack at 5000 K, held it at 3200 K for 4.5 ps, cooled it to 1400 K in 9 ps and then to 100 K, and relaxed it. r²SCAN at 500 eV (PAW, Γ point, dipole correction) then relaxed it for up to 12 steps, towards 0.12 eV/Å. Atoms tagged 0 stayed where the potentials put them, and those tagged 2 moved as one body. The undoped stacks' and crystalline oxides' values were calculated beforehand in the DFT code, with the same PAW files. A threshold shift is the vacuum step of a blank, which is the same stack with a layer of HfO₂, less this stack's.", "check_against_measurements": "This method missed its check: for six elements, differences between mean shifts were 0.32 V off, where 0.25 was allowed and predicting no change gives 0.44. That supports a large change's direction, and not its size. The other quantities are unchecked. No measured shift was compared for Ba. No measured shift was compared for Cs.", "limits": "There is no silicon channel, gate metal or fixed charge, and the layer was put at the interface by hand. The potentials have no explicit long-range electrostatics. PET-MAD's energies favour large dipoles more than r²SCAN's do, so it probably exaggerates differences between layers. The slab's free faces can set its gap. The melt's height is fixed by an assumed volume for each oxide, which the added thickness mostly repeats.", "note": "This is one small glass. Its step scatters from glass to glass by 0.6 to 1.2 V, depending on the layer, so only the mean of many is a prediction. A state's shares are as the DFT code divides it among the atoms, and another division would give other shares.", "zero_of_the_shifts": "The blank only adds HfO₂ to HfO₂, which should shift nothing, yet its vacuum step lies 0.26 ± 0.05 V from that of the stack with no layer, for an unknown cause. So the zero of these shifts is unsure by about that much, and those from the blank were mostly more negative than the measured ones.", "threshold_shift_of_all_cells_V": {"mean": -1.542, "standard_error": 0.089, "cells": 127, "mean_from_the_stack_with_no_layer": -1.273}, "r2SCAN": {"vacuum_step_hafnia_less_silica_eV": -0.374, "slab_gap_eV": 3.947, "highest_filled_state_shares": {"Si": 0.0, "O": 0.93, "Hf": 0.04, "Ba": 0.03, "Cs": 0.0}, "lowest_empty_state_shares": {"Si": 0.07, "O": 0.55, "Hf": 0.14, "Ba": 0.2, "Cs": 0.03}, "threshold_shift_V": -1.134, "largest_force_left_eV_per_angstrom": 0.165, "dopants": {"Ba": {"effective_coordination_number": 5.43, "oxygen_bond_angstrom": 2.681, "share_of_its_oxygens_on_Si": 0.83, "share_of_its_oxygens_on_Hf": 0.33}, "Cs": {"effective_coordination_number": 8.44, "oxygen_bond_angstrom": 3.201, "share_of_its_oxygens_on_Si": 0.85, "share_of_its_oxygens_on_Hf": 0.25}}, "Si_O_Si_bridges": 40, "oxygens_on_one_Si": 16, "O_O_bonds": 0}, "structure_from_the_learned_potentials": {"cell_angstrom": [10.5, 10.5, 30.0], "elements": "Si O O O O O O Si O Si O O Si O Si Si O O O O O O O Si O Si Si Si O Si O O Si O Si O O O Si Si O O O O O O Si Si O O O O O O Si Si O O O O O Si Si O O O O Si O Si O Si O Hf Hf O Hf Hf Hf O O Hf Hf O O Hf Hf O Hf O O O O O O O Hf O Hf Hf O O O Hf O O O O O O Hf O O Hf O O O Hf O O O Hf O O O Hf O Hf O O O O O O O Hf Hf O Hf Hf O O O O Ba Cs Ba O Cs O Ba Ba O O O Ba O Ba O", "tags": "000101010101000101100110101010011100000101101001111000110010110010111110122221212221221211212122211112212211221111111222222112211121212112212111111111111111111", "positions_angstrom": [[4.192, 7.309, 6.39], [10.113, 2.678, 7.066], [5.676, 0.878, 5.268], [9.838, 7.021, 19.541], [7.445, 2.252, 6.774], [7.394, 2.875, 17.231], [2.158, 2.069, 6.545], [2.575, 6.444, 12.518], [2.629, 6.923, 6.163], [10.355, 3.401, 13.263], [1.363, 6.406, 8.491], [9.925, 4.225, 11.867], [7.486, 5.762, 8.724], [6.693, 7.176, 8.611], [5.198, 10.013, 6.087], [8.172, 0.391, 9.91], [8.448, 8.192, 6.524], [7.903, 5.038, 10.126], [0.686, 10.03, 12.551], [10.499, 6.681, 6.123], [5.989, 3.708, 5.4], [2.816, 2.812, 11.01], [0.928, 8.712, 10.078], [3.377, 1.341, 7.34], [2.979, 9.754, 11.391], [1.363, 6.176, 6.863], [9.724, 0.289, 12.619], [5.959, 2.256, 6.15], [5.339, 9.481, 12.752], [1.162, 3.162, 7.226], [6.44, 9.789, 7.108], [3.265, 4.949, 12.535], [0.88, 7.057, 9.956], [9.273, 0.02, 11.055], [8.837, 1.728, 7.371], [5.156, 6.067, 6.031], [8.263, 9.516, 8.927], [6.666, 4.734, 7.77], [5.213, 7.354, 9.228], [5.183, 6.023, 17.324], [4.788, 8.552, 5.484], [4.278, 2.742, 13.223], [5.058, 6.032, 10.09], [4.737, 2.256, 7.25], [6.834, 0.607, 10.701], [1.644, 3.34, 8.782], [6.424, 5.077, 6.176], [4.309, 8.868, 11.707], [8.682, 10.022, 13.555], [1.832, 6.707, 13.879], [9.848, 4.086, 14.596], [8.926, 6.031, 8.041], [8.643, 1.626, 8.978], [3.774, 10.405, 6.756], [2.955, 3.339, 12.571], [8.999, 5.451, 11.326], [4.245, 7.67, 7.988], [7.83, 5.786, 5.676], [5.111, 8.633, 10.28], [1.404, 4.589, 6.54], [6.628, 0.646, 15.92], [1.402, 9.945, 11.07], [8.938, 6.659, 6.53], [8.978, 0.225, 6.758], [9.737, 1.866, 13.022], [2.813, 1.052, 8.838], [9.899, 6.605, 10.532], [2.025, 2.089, 9.819], [1.068, 0.955, 10.475], [6.33, 1.606, 17.158], [3.894, 7.434, 12.407], [8.029, 9.513, 7.316], [5.927, 9.0, 19.234], [9.471, 1.394, 24.305], [4.223, 9.228, 23.204], [0.724, 7.789, 24.729], [5.972, 1.392, 24.306], [7.816, 2.758, 19.313], [9.471, 6.644, 24.304], [0.766, 1.594, 21.024], [2.473, 8.111, 22.912], [7.721, 9.23, 23.207], [2.472, 6.64, 24.301], [5.941, 3.591, 19.387], [0.719, 5.348, 24.671], [0.722, 3.977, 23.203], [9.296, 5.486, 20.637], [7.717, 5.35, 24.678], [2.542, 0.434, 20.54], [8.092, 7.738, 17.312], [7.723, 2.543, 24.731], [7.788, 9.426, 21.043], [5.972, 2.863, 22.916], [0.779, 8.272, 17.078], [7.723, 7.792, 24.732], [4.221, 7.789, 24.73], [7.72, 3.98, 23.206], [0.675, 4.473, 21.07], [7.802, 8.043, 19.197], [6.047, 0.17, 20.509], [7.716, 1.445, 20.872], [2.472, 2.86, 22.91], [4.22, 2.54, 24.73], [4.037, 8.188, 19.364], [7.717, 0.101, 24.68], [9.46, 0.141, 22.72], [2.237, 1.788, 18.924], [4.168, 9.496, 21.076], [0.724, 2.539, 24.729], [2.468, 0.136, 22.719], [2.581, 5.469, 20.616], [4.11, 4.159, 21.002], [5.866, 5.875, 15.867], [0.664, 2.916, 19.557], [4.193, 7.363, 17.468], [2.566, 9.586, 18.994], [1.494, 3.152, 13.263], [0.722, 9.227, 23.203], [9.471, 8.115, 22.916], [5.967, 0.14, 22.72], [0.719, 0.098, 24.673], [4.222, 3.978, 23.203], [2.469, 5.386, 22.718], [6.732, 0.973, 18.652], [7.574, 6.614, 20.681], [5.972, 6.641, 24.305], [5.966, 5.389, 22.718], [5.964, 5.294, 20.506], [0.724, 9.524, 20.965], [2.194, 4.259, 19.052], [4.222, 0.098, 24.675], [9.416, 4.203, 19.041], [5.973, 8.114, 22.916], [4.378, 1.411, 20.27], [9.46, 5.39, 22.719], [4.005, 3.042, 18.843], [9.468, 0.29, 20.612], [9.472, 2.865, 22.916], [2.472, 1.391, 24.303], [0.695, 8.457, 18.998], [4.222, 5.347, 24.674], [9.365, 9.521, 18.99], [7.75, 4.131, 21.055], [2.123, 7.088, 19.551], [6.322, 1.146, 13.386], [3.261, 10.189, 15.875], [5.673, 5.492, 13.334], [4.746, 1.992, 17.295], [5.551, 3.149, 9.988], [4.373, 6.634, 20.601], [1.946, 6.136, 16.295], [7.574, 8.45, 11.604], [9.621, 1.668, 19.035], [1.88, 6.501, 11.067], [4.209, 4.757, 17.632], [8.962, 9.773, 16.25], [6.253, 6.171, 18.588], [8.368, 5.207, 16.45], [8.075, 6.081, 12.473]]}, "structure_after_r2SCAN": {"cell_angstrom": [10.5, 10.5, 30.0], "elements": "Si O O O O O O Si O Si O O Si O Si Si O O O O O O O Si O Si Si Si O Si O O Si O Si O O O Si Si O O O O O O Si Si O O O O O O Si Si O O O O O Si Si O O O O Si O Si O Si O Hf Hf O Hf Hf Hf O O Hf Hf O O Hf Hf O Hf O O O O O O O Hf O Hf Hf O O O Hf O O O O O O Hf O O Hf O O O Hf O O O Hf O O O Hf O Hf O O O O O O O Hf Hf O Hf Hf O O O O Ba Cs Ba O Cs O Ba Ba O O O Ba O Ba O", "tags": "000101010101000101100110101010011100000101101001111000110010110010111110122221212221221211212122211112212211221111111222222112211121212112212111111111111111111", "positions_angstrom": [[4.192, 7.309, 6.39], [10.113, 2.678, 7.066], [5.676, 0.878, 5.268], [9.332, 6.138, 18.933], [7.445, 2.252, 6.774], [6.936, 2.024, 16.663], [2.158, 2.069, 6.545], [2.486, 6.48, 12.462], [2.629, 6.923, 6.163], [10.403, 3.302, 13.143], [1.363, 6.406, 8.491], [9.98, 4.179, 11.785], [7.486, 5.762, 8.724], [6.693, 7.176, 8.611], [5.198, 10.013, 6.087], [8.195, 0.376, 9.905], [8.448, 8.192, 6.524], [7.916, 5.047, 10.131], [0.694, 10.018, 12.535], [10.499, 6.681, 6.123], [5.989, 3.708, 5.4], [2.851, 2.876, 10.933], [0.945, 8.724, 10.057], [3.377, 1.341, 7.34], [2.986, 9.781, 11.372], [1.363, 6.176, 6.863], [9.718, 0.242, 12.565], [5.959, 2.256, 6.15], [5.369, 9.443, 12.676], [1.162, 3.162, 7.226], [6.44, 9.789, 7.108], [3.111, 4.97, 12.616], [0.896, 7.072, 9.932], [9.322, -0.036, 10.994], [8.837, 1.728, 7.371], [5.156, 6.067, 6.031], [8.263, 9.516, 8.927], [6.666, 4.734, 7.77], [5.213, 7.354, 9.228], [4.791, 5.229, 16.822], [4.788, 8.552, 5.484], [4.37, 2.822, 13.031], [5.104, 6.031, 10.114], [4.737, 2.256, 7.25], [6.866, 0.589, 10.708], [1.644, 3.34, 8.782], [6.424, 5.077, 6.176], [4.296, 8.862, 11.678], [8.64, 9.983, 13.448], [1.578, 6.813, 13.682], [9.973, 3.975, 14.509], [8.926, 6.031, 8.041], [8.643, 1.626, 8.978], [3.774, 10.405, 6.756], [2.972, 3.344, 12.502], [9.058, 5.44, 11.309], [4.245, 7.67, 7.988], [7.83, 5.786, 5.676], [5.071, 8.632, 10.242], [1.404, 4.589, 6.54], [6.151, -0.233, 15.464], [1.408, 9.956, 11.053], [8.938, 6.659, 6.53], [8.978, 0.225, 6.758], [9.701, 1.826, 12.913], [2.813, 1.052, 8.838], [9.935, 6.606, 10.519], [2.031, 2.1, 9.807], [1.082, 0.979, 10.484], [5.851, 0.766, 16.661], [3.827, 7.448, 12.393], [8.029, 9.513, 7.316], [5.441, 8.182, 18.729], [8.999, 0.543, 23.753], [3.752, 8.376, 22.652], [0.253, 6.937, 24.176], [5.5, 0.541, 23.753], [7.359, 1.927, 18.757], [8.999, 5.792, 23.752], [0.284, 0.756, 20.468], [2.001, 7.26, 22.359], [7.249, 8.379, 22.655], [2.001, 5.789, 23.749], [5.489, 2.755, 18.855], [0.247, 4.496, 24.118], [0.25, 3.126, 22.65], [8.829, 4.636, 20.096], [7.245, 4.499, 24.125], [2.078, -0.408, 19.991], [7.566, 7.078, 16.811], [7.252, 1.691, 24.179], [7.306, 8.592, 20.509], [5.501, 2.011, 22.364], [0.245, 7.478, 16.601], [7.252, 6.94, 24.18], [3.75, 6.937, 24.178], [7.249, 3.129, 22.653], [0.212, 3.614, 20.512], [7.304, 7.231, 18.718], [5.568, -0.654, 19.981], [7.262, 0.618, 20.326], [2.001, 2.009, 22.358], [3.748, 1.688, 24.178], [3.556, 7.358, 18.835], [7.246, -0.75, 24.128], [8.988, -0.71, 22.168], [1.784, 0.95, 18.392], [3.684, 8.659, 20.536], [0.253, 1.688, 24.177], [1.996, -0.715, 22.167], [2.115, 4.613, 20.06], [3.638, 3.311, 20.44], [5.556, 5.128, 15.413], [0.201, 2.066, 18.993], [3.804, 6.561, 16.957], [2.085, 8.743, 18.463], [1.529, 2.997, 13.172], [0.251, 8.376, 22.651], [8.999, 7.264, 22.364], [5.496, -0.712, 22.168], [0.247, -0.754, 24.12], [3.75, 3.126, 22.651], [1.997, 4.535, 22.166], [6.263, 0.14, 18.138], [7.122, 5.772, 20.196], [5.501, 5.789, 23.752], [5.494, 4.538, 22.166], [5.509, 4.459, 19.97], [0.262, 8.676, 20.442], [1.724, 3.429, 18.477], [3.751, -0.754, 24.123], [8.946, 3.359, 18.491], [5.502, 7.262, 22.364], [3.912, 0.577, 19.731], [8.988, 4.539, 22.167], [3.545, 2.228, 18.302], [9.003, -0.526, 20.085], [9.0, 2.013, 22.364], [2.001, 0.54, 23.75], [0.214, 7.6, 18.503], [3.75, 4.495, 24.122], [8.902, 8.675, 18.53], [7.299, 3.284, 20.503], [1.653, 6.232, 19.0], [6.32, 1.131, 13.363], [2.948, 9.259, 15.271], [5.646, 5.394, 12.916], [4.28, 1.188, 16.758], [5.606, 3.033, 9.94], [3.906, 5.778, 20.03], [1.507, 5.384, 15.803], [7.568, 8.414, 11.598], [9.161, 0.813, 18.457], [1.958, 6.474, 10.946], [3.814, 3.971, 17.14], [8.591, 9.166, 15.971], [5.874, 5.359, 18.086], [8.044, 4.671, 16.166], [8.176, 6.053, 12.486]]}, "run_times": ["melt and quench of 2 cells with the learned potential PET-MAD, 64 runs (159 atoms): 1,975 to 6,452 s each on 4 vCPUs (AMD EPYC, Intel Xeon).", "r²SCAN relaxation, 127 runs (159 atoms): 155 to 1,009 s each on 16 vCPUs (AMD EPYC, Intel Xeon).", "HSE06 single point, 4 runs (159 atoms): 439 to 896 s each on 16 vCPUs (AMD EPYC, Intel Xeon).", "r²SCAN relaxation (159 atoms): 468 s on 16 vCPUs (AMD EPYC)."]}